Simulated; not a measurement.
{"material": "amorphous Ta₅₄Y₂₉Zr₁₇ oxide", "nominal_atomic_percent": {"O": 68.0, "Ta": 17.28, "Y": 9.28, "Zr": 5.44}, "how_its_cells_were_made": "The learned potential PET-MAD-S 1.6 cooled 6 melts of about 99 atoms (starting temperature 4100 to 4400 K) at 90 to 98 K/ps, with its pressure corrected to DFT's, to 45% of their starting temperature, and then to 300 K in a few ps. VASP, in r²SCAN+rVV10 without spin, then relaxed each glass's atoms and volume at 0 K. Springs kept the hot anions from pairing. So fast a quench leaves more disorder than a real glass has, and the composition may really crystallise or unmix.", "cell": "Number 1 of 6. One cell's values scatter about the glass's.", "atoms_in_the_cell": {"O": 66, "Ta": 17, "Y": 9, "Zr": 5}, "structure": {"method": "A learned potential's quench, last relaxed in r²SCAN+rVV10 by our DFT code.", "cubic_cell_side_angstrom": 10.735, "positions_angstrom": {"O": [[4.36, 7.27, 1.06], [8.92, 4.92, 2.85], [5.0, 7.93, 8.94], [0.56, 1.32, 10.35], [9.3, 7.62, 2.84], [6.1, 5.47, 3.53], [5.42, 8.6, 3.61], [5.05, 3.05, 3.68], [8.2, 10.4, 6.35], [2.5, 2.26, 2.8], [1.03, 5.01, 3.04], [0.73, 6.94, 8.01], [6.19, 3.87, 1.32], [0.29, 9.75, 5.75], [6.5, 7.72, 6.04], [8.33, 5.07, 0.06], [3.53, 6.61, 5.47], [8.36, 2.69, 10.17], [5.81, 9.99, 7.01], [0.04, 6.41, 0.77], [2.83, 8.23, 7.26], [5.74, 9.75, 1.12], [7.09, 9.63, 9.24], [1.11, 4.72, 6.27], [3.57, 0.13, 8.65], [0.14, 9.53, 0.53], [2.78, 9.43, 4.33], [7.66, 2.28, 5.29], [8.95, 4.62, 6.38], [8.41, 10.69, 0.91], [10.71, 1.71, 6.81], [7.83, 9.53, 3.29], [6.73, 1.69, 7.97], [9.09, 0.79, 8.62], [6.83, 1.48, 2.34], [4.32, 0.53, 2.82], [0.77, 7.16, 5.1], [3.12, 5.74, 7.98], [3.08, 3.48, 5.08], [7.39, 4.48, 8.35], [2.59, 2.77, 7.69], [8.4, 6.61, 5.17], [10.69, 9.97, 3.11], [5.86, 5.73, 10.45], [5.84, 1.83, 10.3], [2.33, 8.85, 10.0], [0.81, 10.18, 8.55], [1.75, 7.84, 2.53], [4.86, 3.79, 9.11], [5.94, 4.98, 6.14], [10.01, 2.46, 1.9], [8.75, 7.99, 0.32], [3.68, 5.74, 2.98], [2.33, 1.17, 5.35], [9.33, 8.89, 7.93], [0.22, 3.04, 4.5], [6.99, 6.83, 1.79], [1.07, 3.85, 0.74], [7.56, 7.09, 8.23], [10.69, 3.7, 9.05], [5.63, 0.29, 4.67], [3.08, 2.07, 10.11], [4.82, 1.83, 6.3], [2.87, 0.01, 0.89], [3.67, 4.48, 0.92], [2.3, 6.29, 10.28]], "Ta": [[0.86, 3.14, 2.73], [10.23, 10.53, 7.32], [6.28, 10.52, 2.75], [2.17, 0.18, 9.94], [3.97, 1.66, 4.45], [6.7, 0.97, 6.18], [9.0, 6.17, 1.36], [7.36, 8.9, 7.48], [1.88, 6.45, 6.65], [6.57, 4.03, 10.03], [7.46, 5.8, 6.77], [10.33, 2.82, 10.68], [9.49, 9.36, 1.7], [5.16, 5.6, 1.68], [1.52, 2.72, 6.16], [3.24, 7.52, 9.0], [1.02, 8.87, 4.21]], "Y": [[4.27, 2.21, 1.24], [10.68, 8.05, 9.69], [6.43, 7.93, 10.58], [3.59, 9.1, 2.11], [10.19, 5.37, 4.69], [4.45, 8.73, 5.73], [8.96, 2.96, 7.78], [7.31, 3.37, 3.28], [2.51, 4.19, 9.55]], "Zr": [[7.25, 7.54, 3.76], [7.54, 0.72, 10.0], [4.52, 1.88, 8.42], [4.43, 4.98, 4.74], [2.05, 6.06, 1.57]]}}, "density": {"method": "The volume that VASP's r²SCAN+rVV10 gave after the learned potential's quench.", "known_error": "It was 4% from the measured density (root mean square) in 45 oxide glasses and dense films.", "g_per_cm3": 7.23}, "thermal_conductivity": {"method": "Calculated by the harmonic theory of Allen and Feldman, in r²SCAN+rVV10 without spin, by our plane-wave PAW DFT code. That relaxed the cell's atoms again at its volume, to 0.003 eV/Å, and found its force constants by perturbation theory, at 500 eV and Γ. They were interpolated to 4×4×4 wavevectors, with the long-ranged forces of the Born charges. A mode's diffusivity sums its couplings to the others by the heat flux, and we gave that sum's delta function a Gaussian's standard deviation of 1.1 meV, which is four spacings of the lower half of the modes. The modes have Bose–Einstein statistics, and the structure is frozen at every temperature. Anharmonicity, the long free paths of sound waves, any electrons' heat and a film's interfaces are left out.", "known_error": "It usually reads low, and it failed its check on films. For about 55 bulk oxide glasses at room temperature, it gave a median 0.8 of the measured value, and 0.65 to 1.1 for eight in ten. About a quarter of those were measured as diffusivities, which we multiplied by our own heat capacities. For 19 oxide and nitride films the median was 0.8 too, but that range was 0.5 to 1.6, and it predicted the changes between one laboratory's films no better than assuming none. In–Zn and In–Ga–Zn oxides read 0.45 to 0.75, and no oxide of Hf or Zr could be checked. Other temperatures are nearly unchecked, and the cold values can be much lower still, as Si₃N₄'s was at 100 K.", "at_300_k_w_per_m_k": 0.817, "along_x_y_and_z_at_300_k_w_per_m_k": [0.801, 0.782, 0.87], "by_temperature_w_per_m_k": {"100 K": 0.41, "150 K": 0.565, "200 K": 0.677, "250 K": 0.759, "300 K": 0.817, "400 K": 0.892, "500 K": 0.934, "600 K": 0.96}}, "dielectric_response": {"method": "Perturbation theory in r²SCAN+rVV10 by our DFT code, on a shifted 2×2×2 mesh, with the ions' part from the harmonic modes at Γ. One soft mode can dominate that part in a cell.", "known_error": "These weren't themselves checked against measurements. In 356 oxide cells both constants were a median 2% above those of a method in VASP, whose static constant erred by about 25% against measured oxides. That one was 1.6 to 1.8 times too high for five of nine films with much La or Zr, and only 0.4 to 0.6 of the four highest measured constants, those of Nb₂O₅, SrTa₂O₆, LaLuO₃ and a bismuth borate.", "electronic_dielectric_constant": 4.42, "static_dielectric_constant": 21.9, "mean_born_charges_e": {"O": -2.46, "Ta": 5.84, "Y": 4.08, "Zr": 5.21}}, "run_times": ["r²SCAN+rVV10 relaxation, perturbation theory with a field and Allen–Feldman sums in our DFT code (97 atoms): 500 s on 16 vCPUs (AMD EPYC)."]}